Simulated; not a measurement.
{"formula": "Ni2IrPt", "space_group": "R-3m", "property": "optical response and colour of a metal", "method": {"name": "r²SCAN", "program": "dft", "known_error": "In our tests on 21 metals, its reflectance near 633 nm missed the measured one by 4 percentage points in the median, but by 19 to 28 in copper, TiN and AuAl₂, and in an earlier test by 38 in VN."}, "notes": ["The spectrum is that of independent particles, without local fields or spin–orbit coupling. The free electrons' damping isn't calculated, but taken as 0.1 eV. The transitions between bands are smeared by 0.1 eV, and their lifetimes, which would smooth peaks and dips, are left out.", "A reflectance is a flat surface's at normal incidence, and the colour is that of its mirror reflection in daylight. They and ε are means over polarisations. The film is free-standing and has that mean ε, and the sunlight is AM1.5G. The sphere is far smaller than the wavelength, and a value for a range is a mean over photon energy. The dip is the lowest clear local minimum from 390 to 750 nm, and its place is only rough.", "These are the figures of the magnetic order that is given, and can change much with that order. The plasma energy and colour can be far off if the moments are false.", "The lowest plasmon is taken as the first energy at which ε₁ rises through zero with an ε₂ under 2, or under 5 if that zero is sharp.", "The remaining notes are on the crystal's structure and ground state.", "r²SCAN can give a metal moments that are too large, or that the real one lacks, and can choose the wrong order."], "values": {"unscreened_plasma_energy_of_free_electrons_eV": 6.05, "least_unscreened_plasma_energy_over_polarisations_eV": 4.16, "polarisation_of_plasmon_and_onset": "across c", "lowest_plasmon_eV": null, "interband_onset_eV": null, "reflectance_percent": {"450 nm": 65, "550 nm": 73, "633 nm": 74, "650 nm": 75}, "permittivity_at_633_nm": {"ε1": -20, "ε2": 24}, "dip_in_reflectance": {"wavelength_nm": 460, "reflectance_percent": 65}, "interband_ε2": {"0.5 eV": 141, "0.75 eV": 104, "1 eV": 68, "1.25 eV": 42, "1.5 eV": 34, "2 eV": 23, "3 eV": 13, "5 eV": 5.6}, "plasmonic_quality_−ε1/ε2_at_633_nm": 0.81, "colour_CIELAB": {"L*": 88, "a*": 0, "b*": 5, "C*": 5}, "sunlight_absorbed_by_an_opaque_piece_percent": 23, "daylight_through_a_10_nm_film_percent": 17, "width_of_hyperbolic_range_eV": 0.0, "absorption_of_a_small_sphere_in_water_um2_per_um3": {"400 to 700 nm": 11, "700 to 1350 nm": 2.3}, "mean_interband_ε2_from_800_to_2500_nm": 72}, "structure": {"cell": {"a": 2.679, "c": 25.097}, "sites": [["Ni", "6c", 0, 0, 0.2516], ["Ir", "3a", 0, 0, 0], ["Pt", "3b", 0, 0, 0.5]], "relaxed_in": "r²SCAN", "starting_structure": "a calculated one from the Alexandria database"}, "ground_state": {"method": "r²SCAN", "program": "dft", "energy_above_hull_meV_per_atom": 40, "magnetic_order": "antiferromagnetic"}, "notes_on_the_results": {"notes": ["The free electrons' plasma energy is 6.05 eV (6.8 across c and 4.2 along c). The plasmon is given for light polarised across c, where the crystal conducts best. That polarisation's ε₁ first rises through zero at 6.86 eV, but with an ε₂ of 4.1 that is too damped to count as a plasmon. With such a loss a zero counts only if its width is under a fifth of its energy, and this one's width is 6.04 eV. That polarisation has no plasmon up to 24 eV.", "For light polarised across c, the ε₂ of the transitions between bands is already over 1 at 0.3 eV, the lowest energy that is looked at, so no onset is given.", "At 633 nm, depending on the polarisation, it reflects 73% across c and 76% along c, a contrast of 3 points.", "The absorption of a small sphere of it in water has no strong, clear peak between 0.5 and 5 eV, but rises to 92 μm² per μm³ by 5 eV. The sphere's plasmon needs ε₁ near −3.5 and a small ε₂.", "From 7.06 eV to 7.13 eV, ε₁ is negative for one polarisation and positive for another. But to count as hyperbolic it has to be larger in size than ε₂ in both, and no such range is 0.05 eV wide. Within that stretch it comes nearest at 7.08 eV, where ε is −0.02 + 4.3i across c and 0.24 + 3.8i along c."]}, "run_times": {"this_property": ["r²SCAN single point with independent-particle optics (8 atoms, 2,700 k-points, 150 bands, k·p interpolation between the k-points, spin-polarised): 2.1 min on 16 vCPUs (AMD EPYC)."]}}